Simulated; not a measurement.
{"formula": "CoNi3", "space_group": "P6_3/mmc", "property": "Bader charges", "method": {"name": "r²SCAN, with Bader's analysis of the density", "program": "our DFT code", "known_error": "In our tests on over 100 crystals, our DFT code's and VASP's mean charges of an element differed by 0.01 e in the median, and by about 0.3 e at most, in perchlorates, where our DFT code's match a calculation with all the electrons."}, "notes": ["A Bader charge is not an oxidation state: in a salt it's usually smaller, and in an alloy it also counts how the atoms share the space.", "Our own script averages the atoms' charges, and gives any maximum of the density on a bond between two like atoms of a non-metal or metalloid to those atoms.", "Electrons between the atoms, as in an electride, count as an atom's unless the density has a maximum there.", "The remaining notes are on the crystal's structure and ground state.", "r²SCAN puts the magnetic metals Cr, Fe and Co too low in energy beside many of their compounds, so one that has been made can seem unstable, most of all where that element is among its competing phases.", "r²SCAN can give a metal moments that are too large, or that the real one lacks, and can choose the wrong order."], "values": {"mean_charges_e": {"Co": 0.23, "Ni": -0.08}, "mean_basin_volumes_Å3": {"Co": 10.3, "Ni": 10.7}}, "structure": {"cell": {"a": 4.922, "c": 4.039}, "sites": [["Co", "2c", "1/3", "2/3", 0.25], ["Ni", "6h", 0.8331, 0.6662, 0.25]], "relaxed_in": "r²SCAN", "starting_structure": "a calculated one from the Alexandria database"}, "ground_state": {"method": "r²SCAN", "program": "our DFT code", "energy_above_hull_meV_per_atom": 37, "magnetic_order": "ferromagnetic"}, "notes_on_the_results": {"notes": ["The remaining notes are on the crystal's structure and ground state.", "Another structure of this formula, one built by analogy with a form of CoPt₃, in space group R-3m, lies 21 meV per atom below the crystal."]}, "run_times": {"this_property": ["Our DFT code, r²SCAN single point with Bader charges (8 atoms, 1,200 k-points, spin-polarised): 67 s on 4 vCPUs (AMD EPYC)."]}}